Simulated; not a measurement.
{"formula": "TlTcCl4", "space_group": "P-1", "property": "band gap", "method": {"name": "HSE06, without phonons or spin–orbit coupling", "program": "dft", "known_error": "In our one test on a magnet of a 4d or 5d metal HSE06's gap was about 2 eV wider than the measured one, and in 44 magnetic insulators of 3d metals it missed by 0.7 eV on average."}, "notes": ["Whether the gap is direct is judged in the zone of the magnetic cell, which is twice as large as the crystal's primitive cell and folds its bands.", "Spin–orbit coupling, which is left out, may change this gap.", "The remaining notes are on the crystal's structure and ground state.", "r²SCAN+rVV10 can choose the wrong magnetic order, or give one to a crystal that really has none."], "structure": {"cell": {"a": 6.346, "b": 7.611, "c": 8.165, "alpha": 116.26, "beta": 97.57, "gamma": 108.95}, "sites": [["Tl", "2i", 0.0015, 0.2754, 0.0416], ["Tc", "2i", 0.007, 0.1418, 0.495], ["Cl", "2i", 0.2588, 0.7689, 0.3555], ["Cl", "2i", 0.2821, 0.0055, 0.7985], ["Cl", "2i", 0.2816, 0.2047, 0.3407], ["Cl", "2i", 0.301, 0.4351, 0.781]], "relaxed_in": "r²SCAN+rVV10", "starting_structure": "a calculated one from the Alexandria database"}, "values": {"band_gap_eV": 2.26, "gap_type": "indirect", "least_direct_gap_eV": 2.39, "band_gap_with_spin_orbit_eV": null}, "ground_state": {"method": "r²SCAN+rVV10", "program": "dft", "energy_above_hull_meV_per_atom": 65, "band_gap_eV": 1.22, "band_gap_with_spin_orbit_eV": 1.2, "magnetic_order": "antiferromagnetic"}, "notes_on_the_results": {"notes": ["HSE06 with spin–orbit coupling isn't set up here for magnets. The change that the coupling makes in r²SCAN+rVV10 would leave a gap of 2.24 eV, but what it does to this partly filled shell there needn't hold in HSE06."]}, "run_times": {"this_property": ["HSE06 single point with band energies (24 atoms, 18 k-points, bands at 8 k-points, spin-polarised): 1.9 min on 32 vCPUs (Intel Xeon)."]}}